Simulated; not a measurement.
{"formula": "Y8Si3Te4Se", "space_group": "R-3m", "property": "Bader charges", "method": {"name": "r²SCAN+rVV10, with Bader's analysis of the density", "program": "our DFT code", "known_error": "In our tests on over 100 crystals, our DFT code's and VASP's mean charges of an element differed by 0.01 e in the median, and by about 0.3 e at most, in perchlorates, where our DFT code's match a calculation with all the electrons."}, "notes": ["A Bader charge is not an oxidation state: in a salt it's usually smaller, and in an alloy it also counts how the atoms share the space.", "Our own script averages the atoms' charges, and gives any maximum of the density on a bond between two like atoms of a non-metal or metalloid to those atoms.", "Electrons between the atoms, as in an electride, count as an atom's unless the density has a maximum there.", "The values leave out spin–orbit coupling."], "values": {"mean_charges_e": {"Y": 1.72, "Si": -2.17, "Te": -1.42, "Se": -1.55}, "mean_basin_volumes_Å3": {"Y": 16.5, "Si": 35.2, "Te": 40.3, "Se": 32.8}}, "structure": {"cell": {"a": 8.407, "c": 21.151}, "sites": [["Y", "6c", 0, 0, 0.2399], ["Y", "18h", 0.1621, 0.8379, 0.0936], ["Si", "9d", 0.5, 0, 0.5], ["Te", "3a", 0, 0, 0], ["Te", "9e", 0.5, 0, 0], ["Se", "3b", 0, 0, 0.5]], "relaxed_in": "r²SCAN+rVV10", "starting_structure": "a calculated one from the Alexandria database"}, "ground_state": {"method": "r²SCAN+rVV10", "program": "our DFT code", "energy_above_hull_meV_per_atom": 0, "magnetic_order": "none"}, "run_times": {"this_property": ["Our DFT code, r²SCAN+rVV10 single point with Bader charges (16 atoms, 8×8×8 k-mesh): 31 s on 16 vCPUs (AMD EPYC)."]}}